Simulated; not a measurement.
{"material": "amorphous Ti₀.₉Si₀.₁O₂ on monolayer WSe₂", "family": "amorphous insulators on monolayer channels", "design": {"channel": "WSe2", "host": "Ti", "guest": "Si", "share": 0.1, "nitrogen": 0}, "what": "one periodic stack of amorphous Ti₀.₉Si₀.₁O₂ and monolayer WSe₂, with two interfaces", "formula": "Ti37W12H8O86Se24Si4", "method": "A stack is periodic, with one perfect trigonal prismatic sheet of 12 formula units between the two faces of a film of the insulator. The film was melted and quenched alone by the learned potential PET-MAD, with every mass set to 25 u, and four hydrogens on each face, which extra anions balance (two H₂O in an oxide). Restraints kept it within 21 Å, the anions apart, and each hydrogen on an anion near its face. That potential, with D3's dispersion, laid the sheet on the film and set the stack's height. Then r²SCAN+rVV10 relaxed its atoms for up to about eight steps at Γ, and r²SCAN at one other k-point lined up the sheet and the film's middle by the potentials at their atoms. The insulator's edges are medians over 6 cells of the glass alone, which PET-MAD quenched and r²SCAN relaxed. They are from PBE0 with 1/ε∞ of exact exchange, in one snapshot of PET-MAD's zero-point and 300 K vibrations. The sheet is cut from the 2H crystal, as r²SCAN+rVV10 relaxes that. Its edges are the free sheet's in HSE06, each moved as spin–orbit coupling moves r²SCAN's. The code is our DFT code, but for the crystal, the spin–orbit shifts and the glass's ε∞, which are VASP's.", "check_against_measurements": {"summary": "This method failed its check, against 20 barriers for holes by photoemission on MoS₂ and WS₂ of one or more layers. A change of insulator was 1.31 eV off (root mean square), where 0.5 was allowed and predicting no change gives 1.28. The values were 1.0 eV off, and the worst, one each of TiO₂ and ZnO, 2.5 eV. Three changes of channel on silica were 0.95 eV off, against 0.57. Six conduction edges by internal photoemission were from 0.4 eV too low to 1.4 eV too high. These figures are from before hydrogen was tethered to the anions in the melt. The channel's gap, which the barrier for electrons subtracts, is unchecked, as are the density, the permittivity and the bonds.", "properties": {}}, "caveats": ["The barriers rest on the dipoles of the film's faces, which the potential and the assumed amount of hydrogen set, and the standard errors leave that out. The potential feels no long-range field, and nothing keeps a film unpolarised. So a stack's barriers are for the film's middle, between faces whose own can differ by 2 eV. An insulator that is grown on a sheet may meet it quite differently, and its screening of the sheet's gap isn't included.", "A stack has a gap if r²SCAN gives it over 0.3 eV at its one k-point. The others are averaged in, and the mean is unsound if they are the majority.", "By our own rule, a cell is partly crystallised if its cations' strongest Bragg peak is over half a perfect crystal's. Glassy ones have 0.15 to 0.4 of it, and some lie between.", "The hybrid's gaps of these glasses can miss those of real films by about 2 eV either way. Silica's is 9.9 eV against a measured 8.9 (Afanas'ev and Stesmans, 2000).", "The quick quench leaves defects in some films, such as molecules of water, or silicon with under four anions."], "this_stack": {"electron_barrier_ev": 0.183, "hole_barrier_ev": 3.055, "r2scan_gap_at_one_k_point_ev": 1.295}, "mean_of_all_stacks": {"electron_barrier_ev": -0.277, "hole_barrier_ev": 3.514, "percent_with_a_gap": 93.75}, "partly_crystallised": false, "strongest_bragg_peak_of_the_cations": 0.262, "closest_pair_across_without_hydrogen": {"atoms": "Se–O", "angstrom": 2.76}, "hydrogens_on_no_anion": 0, "oxygens_with_two_or_more_hydrogens": 2, "silicons_with_under_four_anions": 0, "quench_ps": 13.8, "structure_from_learned_potential": {"lattice_angstrom": [[11.424, 0.0, 0.0], [-5.712, 9.894, 0.0], [0.0, 0.0, 23.467]], "sites_fractional": [["W", 0.1428, 0.6729, 0.0682], ["Se", 0.8101, 0.3395, 0.996], ["Se", 0.8089, 0.3387, 0.1378], ["W", 0.309, 0.008, 0.0684], ["Se", 0.9771, 0.6725, 0.9969], ["Se", 0.9745, 0.6724, 0.1377], ["W", 0.1414, 0.1713, 0.0665], ["Se", 0.8089, 0.8386, 0.9964], ["Se", 0.8092, 0.8392, 0.1383], ["W", 0.3088, 0.5047, 0.067], ["Se", 0.9754, 0.1722, 0.9957], ["Se", 0.976, 0.1719, 0.138], ["W", 0.4767, 0.8401, 0.0682], ["Se", 0.1422, 0.5062, 0.9972], ["Se", 0.1427, 0.5047, 0.138], ["W", 0.4758, 0.3396, 0.0664], ["Se", 0.1431, 0.005, 0.9963], ["Se", 0.1407, 0.0061, 0.1383], ["W", 0.643, 0.672, 0.0675], ["Se", 0.3086, 0.3387, 0.9957], ["Se", 0.3078, 0.3369, 0.1366], ["W", 0.8093, 0.0056, 0.0672], ["Se", 0.4766, 0.673, 0.9972], ["Se", 0.4754, 0.6711, 0.1383], ["W", 0.6435, 0.1729, 0.067], ["Se", 0.3096, 0.8424, 0.9992], ["Se", 0.3097, 0.8403, 0.139], ["W", 0.8086, 0.5052, 0.0671], ["Se", 0.4756, 0.1716, 0.9963], ["Se", 0.4782, 0.1754, 0.1375], ["W", 0.9754, 0.8395, 0.0672], ["Se", 0.6432, 0.5063, 0.996], ["Se", 0.6419, 0.5048, 0.138], ["W", 0.9754, 0.3382, 0.0673], ["Se", 0.642, 0.0051, 0.9965], ["Se", 0.6438, 0.007, 0.1383], ["Ti", 0.7161, 0.2759, 0.604], ["O", 0.0484, 0.945, 0.7766], ["Ti", 0.0434, 0.1261, 0.4956], ["Ti", 0.9437, 0.2738, 0.7646], ["O", 0.2273, 0.0782, 0.4749], ["Ti", 0.2606, 0.3522, 0.5709], ["O", 0.7722, 0.5759, 0.3031], ["O", 0.0971, 0.0787, 0.2864], ["O", 0.3095, 0.7079, 0.9049], ["O", 0.2279, 0.8286, 0.7443], ["O", 0.6728, 0.08, 0.4539], ["O", 0.0268, 0.5709, 0.3561], ["O", 0.3719, 0.8002, 0.5512], ["Ti", 0.2388, 0.9555, 0.4218], ["Ti", 0.376, 0.6434, 0.8517], ["O", 0.7719, 0.4405, 0.7653], ["O", 0.6714, 0.473, 0.404], ["O", 0.2716, 0.5824, 0.3919], ["O", 0.2455, 0.1931, 0.7777], ["O", 0.5807, 0.231, 0.8357], ["O", 0.553, 0.8328, 0.7367], ["Ti", 0.7231, 0.807, 0.6349], ["O", 0.6834, 0.1411, 0.5576], ["Ti", 0.5916, 0.6966, 0.7621], ["Ti", 0.0219, 0.152, 0.3378], ["O", 0.4552, 0.9431, 0.6762], ["Ti", 0.0847, 0.0208, 0.6267], ["Ti", 0.4789, 0.1585, 0.312], ["O", 0.977, 0.3895, 0.7018], ["O", 0.4433, 0.1393, 0.7342], ["Ti", 0.0544, 0.4514, 0.3019], ["O", 0.9071, 0.9204, 0.6049], ["Ti", 0.2187, 0.8185, 0.5499], ["Ti", 0.326, 0.3879, 0.7899], ["O", 0.0595, 0.0974, 0.6901], ["Ti", 0.1735, 0.6658, 0.4088], ["Ti", 0.5747, 0.6103, 0.4339], ["O", 0.926, 0.5931, 0.6697], ["O", 0.2443, 0.6264, 0.6772], ["O", 0.4122, 0.019, 0.4556], ["O", 0.3825, 0.4545, 0.4237], ["O", 0.745, 0.9787, 0.6577], ["Ti", 0.6602, 0.4355, 0.8209], ["O", 0.966, 0.3961, 0.8189], ["Ti", 0.9456, 0.5478, 0.8229], ["O", 0.5395, 0.3418, 0.3053], ["O", 0.8391, 0.4, 0.4765], ["Ti", 0.7093, 0.4525, 0.4835], ["Ti", 0.9065, 0.7876, 0.5473], ["O", 0.6791, 0.5923, 0.7878], ["Ti", 0.4892, 0.7432, 0.5457], ["Si", 0.7272, 0.0571, 0.5154], ["Ti", 0.3464, 0.7787, 0.7227], ["Ti", 0.5494, 0.4114, 0.6117], ["O", 0.0588, 0.8957, 0.3801], ["O", 0.3475, 0.5372, 0.5427], ["O", 0.5761, 0.1173, 0.2617], ["O", 0.2936, 0.4554, 0.8518], ["O", 0.9661, 0.2691, 0.3114], ["O", 0.7485, 0.6896, 0.5861], ["O", 0.5393, 0.558, 0.3443], ["O", 0.3781, 0.4246, 0.2604], ["O", 0.5196, 0.2367, 0.6232], ["O", 0.8954, 0.6283, 0.5101], ["Si", 0.0844, 0.0948, 0.7581], ["Ti", 0.3832, 0.1484, 0.5168], ["O", 0.6164, 0.5518, 0.496], ["Ti", 0.9504, 0.6303, 0.2962], ["O", 0.6582, 0.9004, 0.5327], ["Ti", 0.7974, 0.5966, 0.72], ["O", 0.9798, 0.8371, 0.8767], ["O", 0.3098, 0.0767, 0.3583], ["Ti", 0.3314, 0.4712, 0.3433], ["Ti", 0.2825, 0.5051, 0.4688], ["Ti", 0.9763, 0.5188, 0.5218], ["O", 0.1246, 0.5432, 0.476], ["O", 0.5579, 0.7143, 0.8373], ["O", 0.871, 0.983, 0.3441], ["O", 0.4631, 0.3555, 0.8193], ["O", 0.11, 0.6468, 0.5801], ["O", 0.3985, 0.3044, 0.546], ["O", 0.4379, 0.5406, 0.7405], ["O", 0.6469, 0.4816, 0.6738], ["O", 0.2309, 0.0195, 0.6629], ["O", 0.9538, 0.6826, 0.7721], ["O", 0.6861, 0.4169, 0.5641], ["Ti", 0.0276, 0.5219, 0.6498], ["Ti", 0.1563, 0.9699, 0.3059], ["O", 0.9721, 0.513, 0.252], ["O", 0.6936, 0.1915, 0.6683], ["O", 0.2255, 0.5177, 0.2886], ["O", 0.0035, 0.1575, 0.7906], ["O", 0.0796, 0.861, 0.5776], ["O", 0.3894, 0.421, 0.6354], ["O", 0.48, 0.6878, 0.4657], ["Si", 0.6329, 0.4863, 0.3391], ["O", 0.1918, 0.3742, 0.7369], ["O", 0.5401, 0.7201, 0.6177], ["O", 0.3459, 0.0142, 0.5689], ["O", 0.0979, 0.6916, 0.8519], ["O", 0.5802, 0.1632, 0.3719], ["O", 0.1714, 0.323, 0.4957], ["Ti", 0.6559, 0.0242, 0.7033], ["O", 0.2081, 0.3052, 0.3484], ["O", 0.3212, 0.0395, 0.2584], ["O", 0.2534, 0.8241, 0.3733], ["O", 0.0274, 0.1174, 0.4178], ["Ti", 0.403, 0.0709, 0.6599], ["O", 0.7668, 0.1358, 0.7617], ["O", 0.7424, 0.7436, 0.7056], ["O", 0.7456, 0.7556, 0.413], ["O", 0.5659, 0.2517, 0.4773], ["Si", 0.5681, 0.1311, 0.439], ["O", 0.3194, 0.6826, 0.7894], ["O", 0.1717, 0.7936, 0.4732], ["O", 0.1359, 0.1516, 0.5713], ["O", 0.8028, 0.5123, 0.8712], ["O", 0.279, 0.9967, 0.8336], ["Ti", 0.1237, 0.841, 0.8028], ["O", 0.9106, 0.4057, 0.5895], ["O", 0.0559, 0.7997, 0.2719], ["O", 0.8911, 0.1267, 0.514], ["O", 0.1602, 0.3929, 0.6207], ["Ti", 0.3942, 0.1578, 0.8024], ["Ti", 0.2812, 0.4795, 0.6779], ["Ti", 0.905, 0.9059, 0.4062], ["O", 0.9419, 0.921, 0.4892], ["H", 0.6578, 0.1241, 0.2768], ["H", 0.4419, 0.3913, 0.2653], ["H", 0.4194, 0.5016, 0.235], ["H", 0.3353, 0.9912, 0.2278], ["H", 0.9083, 0.7445, 0.8819], ["H", 0.6356, 0.1946, 0.8212], ["H", 0.2294, 0.7099, 0.8892], ["H", 0.9404, 0.8817, 0.8556]]}, "structure_after_r2scan": {"lattice_angstrom": [[11.424, 0.0, 0.0], [-5.712, 9.894, 0.0], [0.0, 0.0, 23.467]], "sites_fractional": [["W", 0.1292, 0.6849, 0.0669], ["Se", 0.7955, 0.3506, 0.9949], ["Se", 0.7951, 0.3499, 0.1376], ["W", 0.2954, 0.02, 0.0678], ["Se", 0.962, 0.6838, 0.996], ["Se", 0.961, 0.6837, 0.1376], ["W", 0.1274, 0.1836, 0.0661], ["Se", 0.7966, 0.8512, 0.995], ["Se", 0.7959, 0.8518, 0.1378], ["W", 0.2957, 0.5187, 0.0651], ["Se", 0.9619, 0.1847, 0.9947], ["Se", 0.9612, 0.1841, 0.1375], ["W", 0.4626, 0.8518, 0.0662], ["Se", 0.1277, 0.5183, 0.9949], ["Se", 0.1304, 0.5175, 0.137], ["W", 0.4632, 0.3522, 0.0657], ["Se", 0.1297, 0.0183, 0.9956], ["Se", 0.1275, 0.0185, 0.1384], ["W", 0.6306, 0.6845, 0.0665], ["Se", 0.2949, 0.3502, 0.9944], ["Se", 0.2947, 0.3517, 0.1354], ["W", 0.7953, 0.0176, 0.0659], ["Se", 0.4655, 0.6855, 0.9955], ["Se", 0.4626, 0.6842, 0.1371], ["W", 0.6294, 0.1842, 0.066], ["Se", 0.2952, 0.8551, 0.9969], ["Se", 0.2965, 0.8517, 0.1382], ["W", 0.7946, 0.5164, 0.0664], ["Se", 0.4616, 0.184, 0.9951], ["Se", 0.4653, 0.1881, 0.1373], ["W", 0.9626, 0.8517, 0.0668], ["Se", 0.6298, 0.5181, 0.9946], ["Se", 0.6289, 0.5177, 0.1378], ["W", 0.9621, 0.3512, 0.0663], ["Se", 0.6284, 0.0174, 0.9945], ["Se", 0.6295, 0.0177, 0.1371], ["Ti", 0.7203, 0.274, 0.6051], ["O", 0.0531, 0.9457, 0.7723], ["Ti", 0.0459, 0.1201, 0.4964], ["Ti", 0.9431, 0.272, 0.7641], ["O", 0.2296, 0.0729, 0.4754], ["Ti", 0.2657, 0.3475, 0.5712], ["O", 0.7825, 0.576, 0.3044], ["O", 0.1009, 0.0835, 0.2891], ["O", 0.3161, 0.7194, 0.9037], ["O", 0.2296, 0.8246, 0.7436], ["O", 0.6735, 0.0703, 0.4562], ["O", 0.0349, 0.5697, 0.355], ["O", 0.3744, 0.7954, 0.5496], ["Ti", 0.2401, 0.9504, 0.4218], ["Ti", 0.3818, 0.6474, 0.8539], ["O", 0.7749, 0.4385, 0.7651], ["O", 0.6833, 0.4654, 0.4034], ["O", 0.2776, 0.5797, 0.3917], ["O", 0.2497, 0.1953, 0.7787], ["O", 0.5841, 0.2305, 0.8356], ["O", 0.557, 0.8315, 0.7365], ["Ti", 0.7227, 0.8045, 0.6346], ["O", 0.6883, 0.1377, 0.5594], ["Ti", 0.5967, 0.6957, 0.7635], ["Ti", 0.018, 0.1479, 0.3393], ["O", 0.4588, 0.9408, 0.6766], ["Ti", 0.0891, 0.0172, 0.6275], ["Ti", 0.4849, 0.153, 0.3124], ["O", 0.9777, 0.3833, 0.7006], ["O", 0.4482, 0.1424, 0.7335], ["Ti", 0.0591, 0.4459, 0.302], ["O", 0.9104, 0.913, 0.6067], ["Ti", 0.221, 0.8159, 0.5499], ["Ti", 0.3312, 0.3908, 0.7912], ["O", 0.0715, 0.1048, 0.6884], ["Ti", 0.1799, 0.6628, 0.4086], ["Ti", 0.5769, 0.6056, 0.4341], ["O", 0.9325, 0.5917, 0.6704], ["O", 0.2457, 0.6226, 0.6773], ["O", 0.4144, 0.0147, 0.456], ["O", 0.3874, 0.4505, 0.4244], ["O", 0.7491, 0.9774, 0.6578], ["Ti", 0.6652, 0.4338, 0.8217], ["O", 0.9715, 0.3976, 0.8178], ["Ti", 0.9499, 0.5479, 0.8225], ["O", 0.5522, 0.3372, 0.3057], ["O", 0.8456, 0.3949, 0.4768], ["Ti", 0.7148, 0.4479, 0.4823], ["Ti", 0.9069, 0.7829, 0.548], ["O", 0.6853, 0.5926, 0.7876], ["Ti", 0.4912, 0.7382, 0.5459], ["Si", 0.7307, 0.0519, 0.5177], ["Ti", 0.3482, 0.7757, 0.7231], ["Ti", 0.5576, 0.4123, 0.6104], ["O", 0.0648, 0.895, 0.3808], ["O", 0.3509, 0.5316, 0.5418], ["O", 0.5705, 0.1035, 0.2604], ["O", 0.2991, 0.4594, 0.8527], ["O", 0.9618, 0.2635, 0.3119], ["O", 0.7449, 0.6849, 0.5847], ["O", 0.5454, 0.5498, 0.346], ["O", 0.3733, 0.395, 0.2688], ["O", 0.5232, 0.2353, 0.6219], ["O", 0.8968, 0.6225, 0.5111], ["Si", 0.0905, 0.0975, 0.757], ["Ti", 0.3869, 0.1443, 0.5167], ["O", 0.617, 0.5421, 0.4951], ["Ti", 0.9599, 0.6296, 0.2948], ["O", 0.6637, 0.8955, 0.5361], ["Ti", 0.8011, 0.5962, 0.7213], ["O", 0.0041, 0.858, 0.8738], ["O", 0.3139, 0.0724, 0.3587], ["Ti", 0.3322, 0.4627, 0.3441], ["Ti", 0.2826, 0.4975, 0.4688], ["Ti", 0.9804, 0.5151, 0.5221], ["O", 0.1295, 0.5386, 0.476], ["O", 0.5631, 0.7157, 0.8377], ["O", 0.8695, 0.9756, 0.3459], ["O", 0.4682, 0.3571, 0.8194], ["O", 0.1147, 0.6433, 0.5799], ["O", 0.4026, 0.3012, 0.5449], ["O", 0.4454, 0.5395, 0.7405], ["O", 0.6546, 0.48, 0.6726], ["O", 0.2361, 0.0161, 0.6622], ["O", 0.956, 0.6829, 0.7719], ["O", 0.6924, 0.4139, 0.5637], ["Ti", 0.0326, 0.5206, 0.6501], ["Ti", 0.1619, 0.9735, 0.3056], ["O", 0.9816, 0.5116, 0.2518], ["O", 0.691, 0.1869, 0.6692], ["O", 0.2296, 0.5071, 0.2877], ["O", 0.006, 0.1575, 0.7884], ["O", 0.0823, 0.8559, 0.5774], ["O", 0.3952, 0.4183, 0.6345], ["O", 0.4872, 0.6866, 0.4659], ["Si", 0.6419, 0.4821, 0.3392], ["O", 0.1994, 0.3772, 0.7369], ["O", 0.5376, 0.7139, 0.6187], ["O", 0.3506, 0.0109, 0.5686], ["O", 0.1005, 0.6949, 0.8514], ["O", 0.5844, 0.1553, 0.3728], ["O", 0.1742, 0.3167, 0.4956], ["Ti", 0.6576, 0.0198, 0.7041], ["O", 0.1964, 0.3048, 0.3565], ["O", 0.3246, 0.0489, 0.2581], ["O", 0.2604, 0.8212, 0.3741], ["O", 0.0258, 0.1094, 0.4192], ["Ti", 0.4097, 0.0709, 0.6603], ["O", 0.766, 0.1337, 0.7623], ["O", 0.7443, 0.7403, 0.7043], ["O", 0.7519, 0.7467, 0.4141], ["O", 0.5721, 0.2465, 0.478], ["Si", 0.5713, 0.1239, 0.4399], ["O", 0.3256, 0.6809, 0.7895], ["O", 0.1723, 0.7883, 0.4732], ["O", 0.1405, 0.1466, 0.5714], ["O", 0.8073, 0.5077, 0.8711], ["O", 0.2853, 0.9972, 0.8312], ["Ti", 0.1272, 0.8435, 0.8025], ["O", 0.915, 0.4035, 0.5896], ["O", 0.0654, 0.8019, 0.2734], ["O", 0.8945, 0.1217, 0.5162], ["O", 0.1656, 0.3886, 0.6211], ["Ti", 0.399, 0.1602, 0.8022], ["Ti", 0.2883, 0.4787, 0.6775], ["Ti", 0.9081, 0.9005, 0.4066], ["O", 0.9449, 0.9157, 0.4904], ["H", 0.6582, 0.1167, 0.2706], ["H", 0.4392, 0.3641, 0.2662], ["H", 0.3359, 0.3966, 0.2315], ["H", 0.339, 0.0045, 0.2259], ["H", 0.9613, 0.7791, 0.8981], ["H", 0.6385, 0.1922, 0.8225], ["H", 0.2355, 0.7193, 0.8876], ["H", 0.9337, 0.871, 0.8574]]}, "definitions": "The barrier for holes is the channel's valence edge less the insulator's, and that for electrons is the insulator's conduction edge less the channel's. By our own rule, the glass's valence edge passes over one filled level for every 20 anions, which in oxides usually puts it 0.2 to 0.7 eV under the highest, and with nitrogen can put it further. Its conduction edge passes over up to as many empty levels that are spread over fewer than ten atoms.", "run_times": ["r²SCAN and HSE06 on the channel in our DFT code, 2 runs (3 to 12 atoms): 24 to 45 s each on 16 vCPUs (AMD EPYC, Intel Xeon).", "melt, quench and vibrations of the glass with PET-MAD, 6 runs (108 atoms): 3,238 to 3,544 s each on 4 vCPUs (AMD EPYC).", "r²SCAN relaxation of the glass in our DFT code, 6 runs (108 atoms): 211 to 749 s each on 16 vCPUs (AMD EPYC, Intel Xeon).", "levels of the glass in our DFT code, once with HSE06 and twice with dielectric-dependent PBE0, 6 runs (108 atoms): 334 to 877 s each on 16 vCPUs (AMD EPYC, Intel Xeon).", "melt and quench of the film with PET-MAD, 16 runs (135 atoms): 866 to 2,298 s each on 4 vCPUs (AMD EPYC, Intel Xeon).", "relaxation of the sheet on the film with PET-MAD and D3, 16 runs (171 atoms): 312 to 675 s each on 4 vCPUs (AMD EPYC, Intel Xeon).", "r²SCAN+rVV10 relaxation of the stack in our DFT code, 16 runs (171 atoms): 94 to 310 s each on 16 vCPUs (AMD EPYC, Intel Xeon)."]}